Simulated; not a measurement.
{"series": "CH2CCCHCHC* → CHCCCHCHC* + H*, on the clean faces of conductors", "what_changes": "the face", "about": "These values are gathered from the members' own records, and the series may have further members that aren't given here. A pair of members is compared in the methods that have both. The methods disagree on it if two put it in opposite orders, each by more than any stated margin, and it's otherwise too close to tell if one is within that margin. Signs are counted likewise. A percentage is null where the mean size is within the margin. Agreement between methods doesn't show that they're right.", "quantities": [{"quantity": "the reaction's energy, in eV", "methods_and_checks": ["Plane-wave PAW DFT. rev-vdW-DF2 made the structures and vibrations, from starts that learned potentials proposed, and r²SCAN+rVV10, optB88-vdW and RPBE are single points on those structures. optB88-vdW is close kin to rev-vdW-DF2, so their agreement shows little, and RPBE has no dispersion, so it binds large fragments too weakly. A star marks what is adsorbed. Each fragment is alone in its cell on a clean face, where a film that grows is crowded and rough. Energies are electronic, with no zero-point energy unless they say so. Against 9 binding energies of H, O and small molecules on Ru, Rh and Ir, derived from measurements, the mean absolute error was 0.33 eV (29% of the mean size) in rev-vdW-DF2, 0.49 (43%) in r²SCAN+rVV10, 0.33 (29%) in optB88-vdW and 0.29 (25%) in RPBE. In rev-vdW-DF2, all of them were too strong. RPBE's error is mostly that of NH₃ and two alkanes, which it binds too weakly or not at all. In rev-vdW-DF2, 7 differences between them of over 0.2 eV (0.61 on average) were 25% off, and 100% had the right sign. So rev-vdW-DF2 missed our pass mark (0.2 eV and 25%, with differences under 50% off and 85% right in sign). Trends between faces are barely tested. No measured case had a halogen, a precursor or a large ligand, or was on Mo or a compound."], "members": [{"member": "Ir(211)", "rev-vdW-DF2": -0.33, "r²SCAN+rVV10": -0.42, "optB88-vdW": -0.34, "RPBE": -0.36}, {"member": "IrAl(110)", "rev-vdW-DF2": 0.21, "r²SCAN+rVV10": 0.0, "optB88-vdW": 0.3, "RPBE": 0.24}, {"member": "NiSi(111)", "rev-vdW-DF2": 0.08, "r²SCAN+rVV10": -0.09, "optB88-vdW": 0.16, "RPBE": 0.17}, {"member": "Rh(211)", "rev-vdW-DF2": -0.05, "r²SCAN+rVV10": -0.08, "optB88-vdW": -0.05, "RPBE": -0.15}], "agreement": {"margin": 0.05, "all methods but RPBE": {"on_each_member's_sign": {"agree": 1, "disagree": 1, "too_close_to_tell": 2}, "on_each_pair's_order": {"agree": 5, "disagree": 0, "too_close_to_tell": 1}}, "all methods": {"on_each_member's_sign": {"agree": 1, "disagree": 1, "too_close_to_tell": 2}, "on_each_pair's_order": {"agree": 5, "disagree": 0, "too_close_to_tell": 1}}, "r²SCAN+rVV10 against rev-vdW-DF2": {"on_each_member's_sign": {"agree": 1, "disagree": 1, "too_close_to_tell": 2}, "on_each_pair's_order": {"agree": 5, "disagree": 0, "too_close_to_tell": 1}, "mean_difference": -0.125, "mean_absolute_difference_as_percent_of_the_mean_size": 74.6, "mean_absolute_difference_in_changes_between_members_as_percent_of_their_mean_size": 35.4}, "optB88-vdW against rev-vdW-DF2": {"on_each_member's_sign": {"agree": 3, "disagree": 0, "too_close_to_tell": 1}, "on_each_pair's_order": {"agree": 6, "disagree": 0}, "mean_difference": 0.04, "mean_absolute_difference_as_percent_of_the_mean_size": 26.9, "mean_absolute_difference_in_changes_between_members_as_percent_of_their_mean_size": 21.7}, "RPBE against rev-vdW-DF2": {"on_each_member's_sign": {"agree": 3, "disagree": 0, "too_close_to_tell": 1}, "on_each_pair's_order": {"agree": 6, "disagree": 0}, "mean_difference": -0.0025, "mean_absolute_difference_as_percent_of_the_mean_size": 37.3, "mean_absolute_difference_in_changes_between_members_as_percent_of_their_mean_size": 36.0}}}, {"quantity": "the barrier, as the rise from the reactants to the highest of them, the top and the products, in eV", "methods_and_checks": ["Plane-wave PAW DFT. rev-vdW-DF2 made the structures and vibrations, from starts that learned potentials proposed, and r²SCAN+rVV10, optB88-vdW and RPBE are single points on those structures. optB88-vdW is close kin to rev-vdW-DF2, so their agreement shows little, and RPBE has no dispersion, so it binds large fragments too weakly. A star marks what is adsorbed. Each fragment is alone in its cell on a clean face, where a film that grows is crowded and rough. Energies are electronic, with no zero-point energy unless they say so. Against 15 barriers of small molecules on Ru, Rh, Ir and NiAl, derived from measurements (three are those of functionals that match molecular beams, one of them RPBE), the mean absolute error was 0.41 eV (46% of the mean size) in rev-vdW-DF2, 0.50 (55%) in r²SCAN+rVV10, 0.35 (39%) in optB88-vdW and 0.16 (18%) in RPBE. On average rev-vdW-DF2 put the 7 from the gas 0.56 eV (77%) too low, the 5 splittings on the surface 0.29 eV (31%) too low and the 3 recombinations 0.28 eV (22%) too high. In rev-vdW-DF2, 29 differences between them of over 0.2 eV (0.87 on average) were 58% off, and 86% had the right sign. So rev-vdW-DF2 missed our pass mark (0.2 eV and 25%, with differences under 50% off and 85% right in sign). RPBE met it. Trends between faces are barely tested. No measured case had a halogen, a precursor or a large ligand, or was on Mo or a silicide."], "members": [{"member": "Ir(211)", "rev-vdW-DF2": 0.73, "r²SCAN+rVV10": 0.78, "optB88-vdW": 0.72, "RPBE": 0.7}, {"member": "IrAl(110)", "rev-vdW-DF2": 1.25, "r²SCAN+rVV10": 1.28, "optB88-vdW": 1.32, "RPBE": 1.35}, {"member": "NiSi(111)", "rev-vdW-DF2": 1.49, "r²SCAN+rVV10": 1.5, "optB88-vdW": 1.5, "RPBE": 1.48}, {"member": "Rh(211)", "rev-vdW-DF2": 0.67, "r²SCAN+rVV10": 0.69, "optB88-vdW": 0.75, "RPBE": 0.86}], "agreement": {"margin": 0.05, "all methods but RPBE": {"on_each_member's_sign": {"agree": 4, "disagree": 0}, "on_each_pair's_order": {"agree": 5, "disagree": 0, "too_close_to_tell": 1}}, "all methods": {"on_each_member's_sign": {"agree": 4, "disagree": 0}, "on_each_pair's_order": {"agree": 5, "disagree": 1}}, "r²SCAN+rVV10 against rev-vdW-DF2": {"on_each_member's_sign": {"agree": 4, "disagree": 0}, "on_each_pair's_order": {"agree": 6, "disagree": 0}, "mean_difference": 0.0275, "mean_absolute_difference_as_percent_of_the_mean_size": 2.7, "mean_absolute_difference_in_changes_between_members_as_percent_of_their_mean_size": 4.4}, "optB88-vdW against rev-vdW-DF2": {"on_each_member's_sign": {"agree": 4, "disagree": 0}, "on_each_pair's_order": {"agree": 5, "disagree": 0, "too_close_to_tell": 1}, "mean_difference": 0.0375, "mean_absolute_difference_as_percent_of_the_mean_size": 4.1, "mean_absolute_difference_in_changes_between_members_as_percent_of_their_mean_size": 11.1}, "RPBE against rev-vdW-DF2": {"on_each_member's_sign": {"agree": 4, "disagree": 0}, "on_each_pair's_order": {"agree": 5, "disagree": 1}, "mean_difference": 0.0625, "mean_absolute_difference_as_percent_of_the_mean_size": 8.0, "mean_absolute_difference_in_changes_between_members_as_percent_of_their_mean_size": 25.8}}}]}